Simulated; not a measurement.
{"formula": "Y2Si2O7", "space_group": "P-1", "property": "infrared spectrum", "method": {"name": "r²SCAN, from the harmonic vibrations at Γ and the Born charges", "program": "dft", "known_error": "In our tests of r²SCAN on 200 measured infrared and Raman lines of 41 crystals, half of the frequencies were within 1.6% and nine in ten within 7%, soft ones worst, but no intensity was compared with a measurement."}, "notes": ["By symmetry, the optical modes are 66Ag, seen in Raman spectra alone; and 63Au, seen in infrared spectra alone.", "Only a few kinds of bond are examined in naming a mode's motion, so it may also stretch others.", "The lines are at their harmonic, transverse frequencies. Stability away from Γ wasn't calculated. Intensities are areas, averaged over directions and for a mole of the formula as it's written. A relative one has the largest as 100, and is null where symmetry forbids the line. Only the main shares of the kinetic energy are given.", "The remaining notes are on the crystal's structure and ground state.", "A real form can lie above another if it is made at high pressure or temperature. DFT can also misrank two forms, as r²SCAN puts rutile above anatase, and hcp Co above bcc.", "The gap in r²SCAN is typically 20 to 30% too narrow, by our tests."], "caution": "Some of these results are doubtful; see the notes after them.", "values": {"infrared_active_lines": 63, "strongest_line_cm-1": 843, "its_intensity_km_per_mol": 539, "total_intensity_km_per_mol": 8868, "highest_polar_longitudinal_frequency_cm-1": 1083, "lines": [{"frequency_cm-1": 55, "symmetry": "Ag", "relative_intensity": null, "raman_active": true, "kinetic_energy": "Y 72%, O 19%"}, {"frequency_cm-1": 67, "symmetry": "Au", "relative_intensity": 5, "raman_active": false, "kinetic_energy": "Y 63%, O 33%"}, {"frequency_cm-1": 70, "symmetry": "Ag", "relative_intensity": null, "raman_active": true, "kinetic_energy": "Y 64%, O 29%"}, {"frequency_cm-1": 79, "symmetry": "Au", "relative_intensity": 3, "raman_active": false, "kinetic_energy": "Y 66%, O 25%"}, {"frequency_cm-1": 85, "symmetry": "Ag", "relative_intensity": null, "raman_active": true, "kinetic_energy": "Y 67%, O 25%"}, {"frequency_cm-1": 92, "symmetry": "Au", "relative_intensity": 15, "raman_active": false, "kinetic_energy": "Y 67%, O 25%"}, {"frequency_cm-1": 97, "symmetry": "Ag", "relative_intensity": null, "raman_active": true, "kinetic_energy": "Y 69%, O 25%"}, {"frequency_cm-1": 107, "symmetry": "Au", "relative_intensity": 2, "raman_active": false, "kinetic_energy": "Y 56%, O 33%"}, {"frequency_cm-1": 109, "symmetry": "Ag", "relative_intensity": null, "raman_active": true, "kinetic_energy": "Y 68%, O 24%"}, {"frequency_cm-1": 124, "symmetry": "Ag", "relative_intensity": null, "raman_active": true, "kinetic_energy": "Y 77%, O 18%"}, {"frequency_cm-1": 131, "symmetry": "Au", "relative_intensity": 13, "raman_active": false, "kinetic_energy": "Y 66%, O 22%"}, {"frequency_cm-1": 133, "symmetry": "Ag", "relative_intensity": null, "raman_active": true, "kinetic_energy": "O 44%, Y 34%, Si 22%"}, {"frequency_cm-1": 138, "symmetry": "Ag", "relative_intensity": null, "raman_active": true, "kinetic_energy": "Y 52%, O 38%"}, {"frequency_cm-1": 140, "symmetry": "Au", "relative_intensity": 15, "raman_active": false, "kinetic_energy": "Y 60%, O 34%"}, {"frequency_cm-1": 141, "symmetry": "Ag", "relative_intensity": null, "raman_active": true, "kinetic_energy": "Y 84%"}, {"frequency_cm-1": 153, "symmetry": "Au", "relative_intensity": 18, "raman_active": false, "kinetic_energy": "Y 57%, O 35%"}, {"frequency_cm-1": 156, "symmetry": "Ag", "relative_intensity": null, "raman_active": true, "kinetic_energy": "Y 67%, O 21%"}, {"frequency_cm-1": 164, "symmetry": "Au", "relative_intensity": 3, "raman_active": false, "kinetic_energy": "O 45%, Y 43%"}, {"frequency_cm-1": 170, "symmetry": "Au", "relative_intensity": 0, "raman_active": false, "kinetic_energy": "Y 54%, O 35%"}, {"frequency_cm-1": 171, "symmetry": "Ag", "relative_intensity": null, "raman_active": true, "kinetic_energy": "Y 44%, O 38%, Si 17%"}, {"frequency_cm-1": 178, "symmetry": "Ag", "relative_intensity": null, "raman_active": true, "kinetic_energy": "O 52%, Y 35%"}, {"frequency_cm-1": 180, "symmetry": "Au", "relative_intensity": 22, "raman_active": false, "kinetic_energy": "O 52%, Y 38%"}, {"frequency_cm-1": 181, "symmetry": "Ag", "relative_intensity": null, "raman_active": true, "kinetic_energy": "Y 63%, O 31%"}, {"frequency_cm-1": 192, "symmetry": "Au", "relative_intensity": 11, "raman_active": false, "kinetic_energy": "O 53%, Y 38%"}, {"frequency_cm-1": 193, "symmetry": "Ag", "relative_intensity": null, "raman_active": true, "kinetic_energy": "O 61%, Y 25%"}, {"frequency_cm-1": 199, "symmetry": "Ag", "relative_intensity": null, "raman_active": true, "kinetic_energy": "O 69%, Y 18%"}, {"frequency_cm-1": 202, "symmetry": "Au", "relative_intensity": 6, "raman_active": false, "kinetic_energy": "Y 58%, O 34%"}, {"frequency_cm-1": 209, "symmetry": "Ag", "relative_intensity": null, "raman_active": true, "kinetic_energy": "O 69%, Y 16%, Si 15%"}, {"frequency_cm-1": 210, "symmetry": "Au", "relative_intensity": 12, "raman_active": false, "kinetic_energy": "O 59%, Y 31%"}, {"frequency_cm-1": 216, "symmetry": "Ag", "relative_intensity": null, "raman_active": true, "kinetic_energy": "O 51%, Y 37%"}, {"frequency_cm-1": 217, "symmetry": "Au", "relative_intensity": 3, "raman_active": false, "kinetic_energy": "O 55%, Y 26%, Si 19%"}, {"frequency_cm-1": 224, "symmetry": "Au", "relative_intensity": 0, "raman_active": false, "kinetic_energy": "O 70%, Y 23%", "motion": "bends Si₃O₁₀ groups"}, {"frequency_cm-1": 225, "symmetry": "Ag", "relative_intensity": null, "raman_active": true, "kinetic_energy": "O 54%, Y 36%"}, {"frequency_cm-1": 235, "symmetry": "Au", "relative_intensity": 63, "raman_active": false, "kinetic_energy": "O 66%, Y 26%"}, {"frequency_cm-1": 239, "symmetry": "Ag", "relative_intensity": null, "raman_active": true, "kinetic_energy": "O 72%, Y 19%"}, {"frequency_cm-1": 241, "symmetry": "Au", "relative_intensity": 8, "raman_active": false, "kinetic_energy": "O 67%, Y 26%"}, {"frequency_cm-1": 245, "symmetry": "Au", "relative_intensity": 34, "raman_active": false, "kinetic_energy": "O 47%, Y 46%"}, {"frequency_cm-1": 245, "symmetry": "Ag", "relative_intensity": null, "raman_active": true, "kinetic_energy": "O 65%, Y 20%"}, {"frequency_cm-1": 251, "symmetry": "Ag", "relative_intensity": null, "raman_active": true, "kinetic_energy": "O 80%"}, {"frequency_cm-1": 256, "symmetry": "Au", "relative_intensity": 2, "raman_active": false, "kinetic_energy": "O 81%"}, {"frequency_cm-1": 257, "symmetry": "Ag", "relative_intensity": null, "raman_active": true, "kinetic_energy": "O 71%, Y 17%"}, {"frequency_cm-1": 265, "symmetry": "Au", "relative_intensity": 30, "raman_active": false, "kinetic_energy": "O 65%, Y 22%", "motion": "stretches Y–O"}, {"frequency_cm-1": 268, "symmetry": "Au", "relative_intensity": 17, "raman_active": false, "kinetic_energy": "O 70%, Y 27%"}, {"frequency_cm-1": 272, "symmetry": "Ag", "relative_intensity": null, "raman_active": true, "kinetic_energy": "O 65%, Y 26%", "motion": "stretches Y–O"}, {"frequency_cm-1": 275, "symmetry": "Ag", "relative_intensity": null, "raman_active": true, "kinetic_energy": "O 62%, Y 28%", "motion": "stretches Y–O"}, {"frequency_cm-1": 279, "symmetry": "Au", "relative_intensity": 22, "raman_active": false, "kinetic_energy": "O 74%", "motion": "stretches Y–O"}, {"frequency_cm-1": 281, "symmetry": "Ag", "relative_intensity": null, "raman_active": true, "kinetic_energy": "O 68%, Y 21%", "motion": "stretches Y–O"}, {"frequency_cm-1": 286, "symmetry": "Ag", "relative_intensity": null, "raman_active": true, "kinetic_energy": "O 74%"}, {"frequency_cm-1": 291, "symmetry": "Au", "relative_intensity": 6, "raman_active": false, "kinetic_energy": "O 80%", "motion": "bends Si₃O₁₀ groups"}, {"frequency_cm-1": 293, "symmetry": "Ag", "relative_intensity": null, "raman_active": true, "kinetic_energy": "O 73%, Si 18%", "motion": "stretches Y–O"}, {"frequency_cm-1": 295, "symmetry": "Ag", "relative_intensity": null, "raman_active": true, "kinetic_energy": "O 72%", "motion": "stretches Y–O"}, {"frequency_cm-1": 297, "symmetry": "Au", "relative_intensity": 34, "raman_active": false, "kinetic_energy": "O 73%, Si 17%", "motion": "bends Si₃O₁₀ groups"}, {"frequency_cm-1": 299, "symmetry": "Au", "relative_intensity": 27, "raman_active": false, "kinetic_energy": "O 70%, Y 16%", "motion": "stretches Y–O"}, {"frequency_cm-1": 299, "symmetry": "Au", "relative_intensity": 13, "raman_active": false, "kinetic_energy": "O 71%", "motion": "stretches Y–O"}, {"frequency_cm-1": 307, "symmetry": "Ag", "relative_intensity": null, "raman_active": true, "kinetic_energy": "O 66%, Y 20%", "motion": "stretches Y–O"}, {"frequency_cm-1": 315, "symmetry": "Ag", "relative_intensity": null, "raman_active": true, "kinetic_energy": "O 76%", "motion": "bends Si₃O₁₀ groups"}, {"frequency_cm-1": 317, "symmetry": "Au", "relative_intensity": 28, "raman_active": false, "kinetic_energy": "O 72%, Si 15%"}, {"frequency_cm-1": 326, "symmetry": "Au", "relative_intensity": 16, "raman_active": false, "kinetic_energy": "O 72%", "motion": "stretches Y–O"}, {"frequency_cm-1": 334, "symmetry": "Ag", "relative_intensity": null, "raman_active": true, "kinetic_energy": "O 74%, Si 19%"}, {"frequency_cm-1": 349, "symmetry": "Au", "relative_intensity": 5, "raman_active": false, "kinetic_energy": "O 83%", "motion": "bends Si₃O₁₀ groups"}, {"frequency_cm-1": 358, "symmetry": "Ag", "relative_intensity": null, "raman_active": true, "kinetic_energy": "O 87%", "motion": "bends Si₃O₁₀ groups"}, {"frequency_cm-1": 359, "symmetry": "Au", "relative_intensity": 7, "raman_active": false, "kinetic_energy": "O 80%", "motion": "bends Si₃O₁₀ groups"}, {"frequency_cm-1": 367, "symmetry": "Ag", "relative_intensity": null, "raman_active": true, "kinetic_energy": "O 85%", "motion": "bends Si₃O₁₀ groups"}, {"frequency_cm-1": 369, "symmetry": "Au", "relative_intensity": 9, "raman_active": false, "kinetic_energy": "O 85%", "motion": "bends Si₃O₁₀ groups"}, {"frequency_cm-1": 376, "symmetry": "Ag", "relative_intensity": null, "raman_active": true, "kinetic_energy": "O 80%, Si 15%", "motion": "bends Si₃O₁₀ groups"}, {"frequency_cm-1": 384, "symmetry": "Ag", "relative_intensity": null, "raman_active": true, "kinetic_energy": "O 75%, Si 20%", "motion": "bends Si₃O₁₀ groups"}, {"frequency_cm-1": 384, "symmetry": "Au", "relative_intensity": 1, "raman_active": false, "kinetic_energy": "O 80%, Si 17%", "motion": "bends Si₃O₁₀ groups"}, {"frequency_cm-1": 395, "symmetry": "Ag", "relative_intensity": null, "raman_active": true, "kinetic_energy": "O 80%, Si 17%", "motion": "bends Si₃O₁₀ groups"}, {"frequency_cm-1": 402, "symmetry": "Au", "relative_intensity": 13, "raman_active": false, "kinetic_energy": "O 78%, Si 19%", "motion": "bends Si₃O₁₀ groups"}, {"frequency_cm-1": 417, "symmetry": "Ag", "relative_intensity": null, "raman_active": true, "kinetic_energy": "O 80%, Si 17%", "motion": "stretches Y–O"}, {"frequency_cm-1": 419, "symmetry": "Au", "relative_intensity": 24, "raman_active": false, "kinetic_energy": "O 82%, Si 15%", "motion": "stretches Y–O"}, {"frequency_cm-1": 446, "symmetry": "Ag", "relative_intensity": null, "raman_active": true, "kinetic_energy": "O 76%, Si 20%", "motion": "stretches Y–O"}, {"frequency_cm-1": 446, "symmetry": "Au", "relative_intensity": 26, "raman_active": false, "kinetic_energy": "O 82%, Si 17%", "motion": "stretches Y–O"}, {"frequency_cm-1": 449, "symmetry": "Ag", "relative_intensity": null, "raman_active": true, "kinetic_energy": "O 82%, Si 16%"}, {"frequency_cm-1": 453, "symmetry": "Au", "relative_intensity": 9, "raman_active": false, "kinetic_energy": "O 78%, Si 20%", "motion": "bends Si₃O₁₀ groups"}, {"frequency_cm-1": 458, "symmetry": "Au", "relative_intensity": 12, "raman_active": false, "kinetic_energy": "O 75%, Si 23%", "motion": "bends Si₃O₁₀ groups"}, {"frequency_cm-1": 463, "symmetry": "Ag", "relative_intensity": null, "raman_active": true, "kinetic_energy": "O 75%, Si 23%", "motion": "bends Si₃O₁₀ groups"}, {"frequency_cm-1": 480, "symmetry": "Au", "relative_intensity": 31, "raman_active": false, "kinetic_energy": "O 84%", "motion": "bends Si₃O₁₀ groups"}, {"frequency_cm-1": 486, "symmetry": "Ag", "relative_intensity": null, "raman_active": true, "kinetic_energy": "O 86%", "motion": "bends Si₃O₁₀ groups"}, {"frequency_cm-1": 487, "symmetry": "Au", "relative_intensity": 56, "raman_active": false, "kinetic_energy": "O 77%, Si 21%", "motion": "bends Si₃O₁₀ groups"}, {"frequency_cm-1": 496, "symmetry": "Ag", "relative_intensity": null, "raman_active": true, "kinetic_energy": "O 86%", "motion": "bends Si₃O₁₀ groups"}, {"frequency_cm-1": 504, "symmetry": "Au", "relative_intensity": 13, "raman_active": false, "kinetic_energy": "O 74%, Si 26%", "motion": "bends Si₃O₁₀ groups"}, {"frequency_cm-1": 514, "symmetry": "Ag", "relative_intensity": null, "raman_active": true, "kinetic_energy": "O 80%, Si 18%", "motion": "bends Si₃O₁₀ groups"}, {"frequency_cm-1": 518, "symmetry": "Au", "relative_intensity": 11, "raman_active": false, "kinetic_energy": "O 79%, Si 19%", "motion": "bends Si₃O₁₀ groups"}, {"frequency_cm-1": 522, "symmetry": "Ag", "relative_intensity": null, "raman_active": true, "kinetic_energy": "O 80%, Si 18%", "motion": "stretches Y–O"}, {"frequency_cm-1": 528, "symmetry": "Au", "relative_intensity": 17, "raman_active": false, "kinetic_energy": "O 76%, Si 22%", "motion": "bends Si₃O₁₀ groups"}, {"frequency_cm-1": 531, "symmetry": "Au", "relative_intensity": 7, "raman_active": false, "kinetic_energy": "O 75%, Si 23%", "motion": "bends Si₃O₁₀ groups"}, {"frequency_cm-1": 534, "symmetry": "Ag", "relative_intensity": null, "raman_active": true, "kinetic_energy": "O 76%, Si 23%", "motion": "bends Si₃O₁₀ groups"}, {"frequency_cm-1": 544, "symmetry": "Ag", "relative_intensity": null, "raman_active": true, "kinetic_energy": "O 74%, Si 23%", "motion": "bends Si₃O₁₀ groups"}, {"frequency_cm-1": 548, "symmetry": "Au", "relative_intensity": 17, "raman_active": false, "kinetic_energy": "O 76%, Si 23%", "motion": "bends SiO₄ groups"}, {"frequency_cm-1": 550, "symmetry": "Au", "relative_intensity": 3, "raman_active": false, "kinetic_energy": "O 79%, Si 18%", "motion": "bends Si₃O₁₀ groups"}, {"frequency_cm-1": 554, "symmetry": "Ag", "relative_intensity": null, "raman_active": true, "kinetic_energy": "O 79%, Si 19%", "motion": "stretches Y–O"}, {"frequency_cm-1": 564, "symmetry": "Ag", "relative_intensity": null, "raman_active": true, "kinetic_energy": "O 80%, Si 18%", "motion": "stretches Y–O"}, {"frequency_cm-1": 566, "symmetry": "Au", "relative_intensity": 7, "raman_active": false, "kinetic_energy": "O 80%, Si 19%", "motion": "stretches Y–O"}, {"frequency_cm-1": 577, "symmetry": "Ag", "relative_intensity": null, "raman_active": true, "kinetic_energy": "O 79%, Si 19%", "motion": "bends Si₃O₁₀ groups"}, {"frequency_cm-1": 586, "symmetry": "Ag", "relative_intensity": null, "raman_active": true, "kinetic_energy": "O 79%, Si 19%", "motion": "bends Si₃O₁₀ groups"}, {"frequency_cm-1": 599, "symmetry": "Au", "relative_intensity": 3, "raman_active": false, "kinetic_energy": "O 83%", "motion": "bends Si₃O₁₀ groups"}, {"frequency_cm-1": 686, "symmetry": "Au", "relative_intensity": 27, "raman_active": false, "kinetic_energy": "Si 51%, O 49%", "motion": "stretches Si–O"}, {"frequency_cm-1": 686, "symmetry": "Ag", "relative_intensity": null, "raman_active": true, "kinetic_energy": "O 50%, Si 50%", "motion": "stretches Si–O"}, {"frequency_cm-1": 714, "symmetry": "Au", "relative_intensity": 33, "raman_active": false, "kinetic_energy": "O 67%, Si 32%", "motion": "stretches Si–O symmetrically"}, {"frequency_cm-1": 725, "symmetry": "Ag", "relative_intensity": null, "raman_active": true, "kinetic_energy": "O 71%, Si 29%", "motion": "stretches Si–O symmetrically"}, {"frequency_cm-1": 829, "symmetry": "Ag", "relative_intensity": null, "raman_active": true, "kinetic_energy": "O 80%, Si 20%", "motion": "stretches Si–O"}, {"frequency_cm-1": 841, "symmetry": "Au", "relative_intensity": 96, "raman_active": false, "kinetic_energy": "O 68%, Si 32%", "motion": "stretches Si–O antisymmetrically"}, {"frequency_cm-1": 843, "symmetry": "Au", "relative_intensity": 100, "raman_active": false, "kinetic_energy": "O 81%, Si 19%", "motion": "stretches Si–O"}, {"frequency_cm-1": 847, "symmetry": "Au", "relative_intensity": 59, "raman_active": false, "kinetic_energy": "O 75%, Si 25%", "motion": "stretches Si–O"}, {"frequency_cm-1": 860, "symmetry": "Ag", "relative_intensity": null, "raman_active": true, "kinetic_energy": "O 70%, Si 30%", "motion": "stretches Si–O antisymmetrically"}, {"frequency_cm-1": 868, "symmetry": "Ag", "relative_intensity": null, "raman_active": true, "kinetic_energy": "O 79%, Si 21%", "motion": "stretches Si–O"}, {"frequency_cm-1": 874, "symmetry": "Au", "relative_intensity": 91, "raman_active": false, "kinetic_energy": "O 73%, Si 27%", "motion": "stretches Si–O"}, {"frequency_cm-1": 886, "symmetry": "Ag", "relative_intensity": null, "raman_active": true, "kinetic_energy": "O 67%, Si 33%", "motion": "stretches Si–O antisymmetrically"}, {"frequency_cm-1": 899, "symmetry": "Ag", "relative_intensity": null, "raman_active": true, "kinetic_energy": "O 88%", "motion": "stretches Si–O"}, {"frequency_cm-1": 900, "symmetry": "Au", "relative_intensity": 62, "raman_active": false, "kinetic_energy": "O 84%, Si 16%", "motion": "stretches Si–O"}, {"frequency_cm-1": 909, "symmetry": "Au", "relative_intensity": 25, "raman_active": false, "kinetic_energy": "O 81%, Si 19%", "motion": "stretches Si–O"}, {"frequency_cm-1": 915, "symmetry": "Ag", "relative_intensity": null, "raman_active": true, "kinetic_energy": "O 73%, Si 27%", "motion": "stretches Si–O"}, {"frequency_cm-1": 937, "symmetry": "Au", "relative_intensity": 47, "raman_active": false, "kinetic_energy": "O 65%, Si 35%", "motion": "stretches Si–O antisymmetrically"}, {"frequency_cm-1": 944, "symmetry": "Ag", "relative_intensity": null, "raman_active": true, "kinetic_energy": "O 62%, Si 37%", "motion": "stretches Si–O"}, {"frequency_cm-1": 947, "symmetry": "Ag", "relative_intensity": null, "raman_active": true, "kinetic_energy": "O 64%, Si 36%", "motion": "stretches Si–O antisymmetrically"}, {"frequency_cm-1": 949, "symmetry": "Au", "relative_intensity": 77, "raman_active": false, "kinetic_energy": "O 63%, Si 37%", "motion": "stretches Si–O"}, {"frequency_cm-1": 964, "symmetry": "Au", "relative_intensity": 46, "raman_active": false, "kinetic_energy": "O 59%, Si 41%", "motion": "stretches Si–O antisymmetrically"}, {"frequency_cm-1": 967, "symmetry": "Ag", "relative_intensity": null, "raman_active": true, "kinetic_energy": "O 59%, Si 41%", "motion": "stretches Si–O antisymmetrically"}, {"frequency_cm-1": 973, "symmetry": "Ag", "relative_intensity": null, "raman_active": true, "kinetic_energy": "O 59%, Si 41%", "motion": "stretches Si–O antisymmetrically"}, {"frequency_cm-1": 976, "symmetry": "Au", "relative_intensity": 87, "raman_active": false, "kinetic_energy": "O 65%, Si 35%", "motion": "stretches Si–O antisymmetrically"}, {"frequency_cm-1": 980, "symmetry": "Ag", "relative_intensity": null, "raman_active": true, "kinetic_energy": "O 76%, Si 24%", "motion": "stretches Si–O antisymmetrically"}, {"frequency_cm-1": 981, "symmetry": "Ag", "relative_intensity": null, "raman_active": true, "kinetic_energy": "O 60%, Si 40%", "motion": "stretches Si–O antisymmetrically"}, {"frequency_cm-1": 991, "symmetry": "Au", "relative_intensity": 69, "raman_active": false, "kinetic_energy": "O 67%, Si 32%", "motion": "stretches Si–O antisymmetrically"}, {"frequency_cm-1": 997, "symmetry": "Au", "relative_intensity": 58, "raman_active": false, "kinetic_energy": "O 60%, Si 40%", "motion": "stretches Si–O antisymmetrically"}, {"frequency_cm-1": 1008, "symmetry": "Au", "relative_intensity": 46, "raman_active": false, "kinetic_energy": "O 62%, Si 37%", "motion": "stretches Si–O"}, {"frequency_cm-1": 1017, "symmetry": "Ag", "relative_intensity": null, "raman_active": true, "kinetic_energy": "O 59%, Si 41%", "motion": "stretches Si–O antisymmetrically"}, {"frequency_cm-1": 1023, "symmetry": "Ag", "relative_intensity": null, "raman_active": true, "kinetic_energy": "O 63%, Si 37%", "motion": "stretches Si–O"}, {"frequency_cm-1": 1041, "symmetry": "Au", "relative_intensity": 24, "raman_active": false, "kinetic_energy": "O 62%, Si 38%", "motion": "stretches Si–O antisymmetrically"}]}, "structure": {"cell": {"a": 6.608, "b": 6.637, "c": 12.031, "alpha": 94.32, "beta": 91.03, "gamma": 91.83}, "sites": [["Y", "2i", 0.0496, 0.328, 0.1155], ["Y", "2i", 0.1168, 0.0909, 0.3584], ["Y", "2i", 0.3278, 0.8264, 0.1086], ["Y", "2i", 0.3693, 0.219, 0.6332], ["Si", "2i", 0.1442, 0.6262, 0.3808], ["Si", "2i", 0.1549, 0.1486, 0.8844], ["Si", "2i", 0.3775, 0.7251, 0.5947], ["Si", "2i", 0.4882, 0.6659, 0.8247], ["O", "2i", -0.0001, 0.6671, 0.0816], ["O", "2i", 0.0026, 0.9858, 0.8145], ["O", "2i", 0.0372, 0.2283, 0.5753], ["O", "2i", 0.0738, 0.4176, 0.3122], ["O", "2i", 0.2274, 0.9041, 0.6233], ["O", "2i", 0.2318, 0.0841, 0.0041], ["O", "2i", 0.288, 0.7811, 0.3136], ["O", "2i", 0.2863, 0.5741, 0.4897], ["O", "2i", 0.3003, 0.7058, 0.9057], ["O", "2i", 0.3478, 0.212, 0.8141], ["O", "2i", 0.3548, 0.488, 0.1261], ["O", "2i", 0.3823, 0.1373, 0.2114], ["O", "2i", 0.402, 0.569, 0.6947], ["O", "2i", 0.4142, 0.1732, 0.447]], "relaxed_in": "r²SCAN", "starting_structure": "a measured one from the Crystallography Open Database"}, "ground_state": {"method": "r²SCAN", "program": "dft", "energy_above_hull_meV_per_atom": 7, "magnetic_order": "none"}, "notes_on_the_results": {"notes": ["The second strongest line, at 841 cm⁻¹, is 96% as strong as the strongest, so a small error could make them change places.", "The Born charges, as means over directions and each element's atoms, are 3.82 for Y, 3.28 for Si and −2.03 for O. A line's dipole needn't follow from the mean Born charges, since their principal values run from −2.90 to −1.22 for O.", "The remaining notes are on the crystal's structure and ground state.", "The crystal lies 7 meV per atom above another structure of this formula, a measured one (COD 2013549) in space group C2/m."]}, "run_times": {"this_property": ["r²SCAN DFPT Γ-point phonons, permittivity and Born charges with their ground state (44 atoms, 18 k-points, further k-points of its own for the field's response): 4.4 min on 16 vCPUs (Intel Xeon)."]}}